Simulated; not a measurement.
{"formula": "Li4InAsO6", "space_group": "C2", "property": "point defect", "of": {"defect": "Cr on Li's site", "site_is_one_of": [["Li", "2a", 0, 0, 0], ["Li", "2a", 0, 0.2927, 0], ["Li", "2a", 0, 0.6666, 0], ["Li", "2b", 0, 0.819, 0.5]]}, "method": {"name": "DD-RSH-CAM supercell at one k-point, with the atoms held where r²SCAN left them after a search in PBEsol, and corrected for its size", "program": "VASP 6.6.1, with our DFT code for the band gap and the permittivities, and pydefect 0.10.1 for the correction", "known_error": "Only four levels of V to Ni in semiconductors were checked, which were 0.5 eV from measured ones on average and up to 1.2."}, "notes": ["Charges from +5 to −3 were calculated, in a supercell of 96 atoms whose images lie 10.2 Å apart. There, at one mean-value k-point, away from Γ, VASP relaxed 57 defect structures with PBEsol, and then, with r²SCAN, the best at each charge that the defect held. A relaxation stops, often at its first step in the second functional, once it is predicted to gain under 4 meV more in the first or 8 meV in the second, and that gain is counted. One that runs out of steps may have up to 50 meV left. The size correction (after Kumagai and Oba) uses a static permittivity of 12.1 to 18.3 by axis. Of the four sites that Li has, only three were calculated.", "Only the nearest neighbours are listed, so longer bonds may be left out.", "The remaining notes are on the crystal's structure and ground state.", "The gap in r²SCAN is typically 20 to 30% too narrow, by our tests."], "caution": "Some of these results are doubtful; see the notes after them.", "values": {"stable_charges": null, "transition_levels": null}, "structure": {"cell": {"a": 5.172, "b": 9.079, "c": 5.083, "beta": 109.05}, "sites": [["Li", "2a", 0, 0, 0], ["Li", "2a", 0, 0.2927, 0], ["Li", "2a", 0, 0.6666, 0], ["Li", "2b", 0, 0.819, 0.5], ["In", "2b", 0, 0.4836, 0.5], ["As", "2b", 0, 0.152, 0.5], ["O", "4c", 0.218, 0.0094, 0.729], ["O", "4c", 0.2222, 0.1524, 0.2791], ["O", "4c", 0.2166, 0.2977, 0.7289]], "relaxed_in": "r²SCAN", "starting_structure": "a calculated one from the Open Quantum Materials Database"}, "ground_state": {"method": "r²SCAN", "program": "our DFT code", "energy_above_hull_meV_per_atom": 89, "magnetic_order": "none"}, "notes_on_the_results": {"notes": ["The defect's levels aren't settled, since at a charge of +5 a run didn't finish or didn't settle. The study goes on without counting those runs of the defect, so none of the numbers below is settled.", "VASP then ran DD-RSH-CAM on eleven of the defect's structures and on the perfect cell, with the atoms held. Those are the states that were stable in r²SCAN or might become so, with any other spin that lay lowest in PBEsol but that neither of the two could hold, and the hybrid hasn't tested any other charge. The valence-band top is the perfect cell's highest level, moved by r²SCAN's step from its k-point to the true top, and the gap of 6.7 eV is DD-RSH-CAM's by our DFT code. DD-RSH-CAM's share of exact exchange falls from 100% at short range to 30% at long range, which is the inverse of the crystal's electronic permittivity, and is half way between at 0.3 Å.", "As the Fermi level rises through the gap, the defect's charge goes from +5 to +4, then +2, then −2. (+5/+4) lies 0.21 eV above the valence-band top and 6.52 eV below the conduction-band bottom. (+4/+2) lies 0.27 eV above the valence-band top and 6.46 eV below the conduction-band bottom. It takes more than one electron at once, but there the charge +3 lies 0.01 eV higher, so near that a negative U isn't shown. (+2/−2) lies 5.29 eV above the valence-band top and 1.45 eV below the conduction-band bottom. It takes more than one electron at once (negative U), and there the charge +1 lies 0.32 eV higher, 0 lies 1.07 eV higher and −1 lies 0.47 eV higher.", "Counting from the valence-band top, the study from r²SCAN's energies, in HSE06's gap of 4.9 eV, has (+3/+2) at 0.39 eV; (+2/+1) at 3.74 eV; (+1/−2) at 3.79 eV. That puts (+3/+2) 4.50 eV, (+2/+1) 1.15 eV and (+1/−2) 1.10 eV below HSE06's conduction-band bottom.", "At a charge of +2, with three unpaired electrons and 95% of the atoms' spin on one Cr, it has 6 O at 2.02 Å, where Li had 6 O at 2.14 to 2.18 Å. At a charge of +4, with three unpaired electrons and 60% of the atoms' spin on one Cr, it has 6 O at 1.87 to 2.02 Å, where Li had 6 O at 2.14 to 2.18 Å. At a charge of +5, with four unpaired electrons and 46% of the atoms' spin on one Cr, it has 6 O at 1.86 to 2.02 Å, where Li had 6 O at 2.14 to 2.18 Å. At a charge of −2, with three unpaired electrons and 98% of the atoms' spin on one Cr, it has 6 O at 1.98 to 2.08 Å, where Li had 6 O at 2.14 to 2.18 Å.", "At a charge of +5, DD-RSH-CAM leaves a force of 4.5 eV/Å, net of any in the perfect cell, on an atom, so that state might gain up to some tenths of an eV by relaxing.", "At a charge of +5, +3, +1 and −3 at least one starting structure didn't settle, or rearranged the whole cell, and is left out. It didn't settle on every site, so a lower one may have been missed. Where Cr has a partly filled d or f shell, its levels are less sure, since its structures and spins come from semilocal functionals, and a hybrid too can misplace such a shell. That near the valence-band top, and at so high a charge, (+5/+4) and (+4/+2) may not lie in the gap at all, given the error of the correction for the cell's size. At a charge of +5 the correction for the cell's size is 4.3 eV. It takes the charge as a point, and hasn't been tested here at so high a charge, so what rests on that state is less sure than usual."]}, "run_times": {"this_property": ["Our DFT code, r²SCAN DFPT permittivity and Born charges with their ground state (12 atoms, 100 k-points, further k-points of its own for the field's response): 10 s on 16 vCPUs (Intel Xeon).", "Our DFT code, RPA@r²SCAN dielectric matrix at one q-point with its ground state (12 atoms, 5 k-points, 1,012 empty bands, 150 eV screening cutoff): 14 s on 16 vCPUs (AMD EPYC).", "Our DFT code, DD-RSH-CAM single point (12 atoms, 48 k-points): 3.0 min on 16 vCPUs (Intel Xeon).", "Our DFT code, DD-RSH-CAM's screened stand-in single point with band energies (12 atoms, 48 k-points, bands at 1 k-point): 2.5 min on 16 vCPUs (AMD EPYC).", "Our DFT code, r²SCAN single point (12 atoms, 100 k-points): 17 s on 4 vCPUs (Intel Xeon).", "Our DFT code, HSE06 single point with band energies (12 atoms, 48 k-points, bands at 1 k-point): 2.2 min on 16 vCPUs (Intel Xeon).", "Our DFT code, r²SCAN single point with band energies (12 atoms, 192 k-points, bands at 4 k-points): 28 s on 4 vCPUs (Intel Xeon).", "Our DFT code, r²SCAN DFPT Γ-point phonons, permittivity and Born charges with their ground state (12 atoms, 100 k-points, further k-points of its own for the field's response): 37 s on 16 vCPUs (Intel Xeon).", "pydefect, finite-size charge corrections, 67 runs: 2 to 4 s each on 4 vCPUs, summing to 2.8 min.", "Its runs, timed or not, include those on the perfect crystal, and the semilocal search for the defect's structures."]}}